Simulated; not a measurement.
{"material": "amorphous SiO₂/largely crystalline HfO₂ with an oxide layer of 75% Sc and 25% Zr", "family": "dipole layers between amorphous silica and largely crystalline hafnia", "design": {"dopant": "Sc", "codopant": "Zr", "share": 25}, "added_cations_1e14_per_cm2": {"Sc": 5.44, "Zr": 1.81}, "method": "Learned potentials made this structure. NEP89 quenched the two films, and PET-MAD relaxed them, and then, with every mass set to 25 u, melted the middle of the stack at 5000 K, held it at 3200 K for 4.5 ps, cooled it to 1400 K in 9 ps and then to 100 K, and relaxed it. r²SCAN at 500 eV (PAW, Γ point, dipole correction) then relaxed it for up to 12 steps, towards 0.12 eV/Å. Atoms tagged 0 stayed where the potentials put them, and those tagged 2 moved as one body. The undoped stacks' and crystalline oxides' values were calculated beforehand in the DFT code, with the same PAW files. A threshold shift is the vacuum step of a blank, which is the same stack with a layer of HfO₂, less this stack's.", "check_against_measurements": "This method missed its check: for six elements, differences between mean shifts were 0.32 V off, where 0.25 was allowed and predicting no change gives 0.44. That supports a large change's direction, and not its size. The other quantities are unchecked. Measured with Sc alone, in other stacks: −0.05 V for a whole film of its oxide, with fixed charge taken out (Adachi et al., ECS Transactions 11(4), 157, 2007). No measured shift was compared for Zr.", "limits": "There is no silicon channel, gate metal or fixed charge, and the layer was put at the interface by hand. The potentials have no explicit long-range electrostatics. PET-MAD's energies favour large dipoles more than r²SCAN's do, so it probably exaggerates differences between layers. The slab's free faces can set its gap. The melt's height is fixed by an assumed volume for each oxide, which the added thickness mostly repeats.", "note": "This is one small glass. Its step scatters from glass to glass by 0.6 to 1.2 V, depending on the layer, so only the mean of many is a prediction. A state's shares are as the DFT code divides it among the atoms, and another division would give other shares.", "zero_of_the_shifts": "The blank only adds HfO₂ to HfO₂, which should shift nothing, yet its vacuum step lies 0.26 ± 0.05 V from that of the stack with no layer, for an unknown cause. So the zero of these shifts is unsure by about that much, and those from the blank were mostly more negative than the measured ones. This layer's mean shift is negative from the blank and positive from the stack with no layer, so the calculation doesn't show which way it moves a threshold.", "threshold_shift_of_all_cells_V": {"mean": -0.124, "standard_error": 0.065, "cells": 127, "mean_from_the_stack_with_no_layer": 0.14}, "r2SCAN": {"vacuum_step_hafnia_less_silica_eV": -0.777, "slab_gap_eV": 3.925, "highest_filled_state_shares": {"Si": 0.0, "O": 0.94, "Hf": 0.05, "Sc": 0.01, "Zr": 0.0}, "lowest_empty_state_shares": {"Si": 0.0, "O": 0.28, "Hf": 0.14, "Sc": 0.51, "Zr": 0.06}, "threshold_shift_V": -0.47, "largest_force_left_eV_per_angstrom": 0.103, "dopants": {"Sc": {"effective_coordination_number": 4.69, "oxygen_bond_angstrom": 2.071, "share_of_its_oxygens_on_Si": 0.33, "share_of_its_oxygens_on_Hf": 0.52}, "Zr": {"effective_coordination_number": 5.22, "oxygen_bond_angstrom": 2.064, "share_of_its_oxygens_on_Si": 0.27, "share_of_its_oxygens_on_Hf": 0.73}}, "Si_O_Si_bridges": 44, "oxygens_on_one_Si": 8, "O_O_bonds": 0}, "structure_from_the_learned_potentials": {"cell_angstrom": [10.5, 10.5, 29.0], "elements": "Si O O O O O O Si O Si O O Si O Si Si O O O O O O O Si O Si Si Si O Si O O Si O Si O O O Si Si O O O O O O Si Si O O O O O O Si Si O O O O O Si Si O O O O Si O Si O Si Hf O O Hf O O Hf Hf Hf O O Hf O O Hf O O O O O O Hf Hf O O Hf O O O O O O O O Hf O O Hf O O Hf Hf O O Hf O O O O O O Hf O Hf O O O Hf O O O Hf Hf Hf Hf O O O O O Hf Hf Sc O O O Zr Sc O O O Sc O Sc O O O O Sc O O Zr Sc", "tags": "111010101010111010011001010101100011111010010110000111001101001101000001211112221112221121212212111211121112221221221211222121111212212121212222111111111111111111111", "positions_angstrom": [[7.312, 4.148, 12.086], [1.887, 0.109, 11.741], [2.455, 6.016, 17.65], [4.388, 4.452, 6.302], [2.436, 8.199, 12.511], [7.135, 4.186, 6.235], [2.081, 2.788, 11.988], [8.097, 5.47, 6.611], [6.997, 2.577, 12.406], [2.338, 1.19, 6.047], [6.315, 1.373, 10.065], [5.652, 2.505, 7.68], [5.603, 7.391, 9.884], [7.071, 6.675, 10.003], [9.933, 5.298, 12.581], [0.326, 8.301, 8.672], [6.414, 0.102, 12.479], [5.387, 7.601, 8.28], [7.51, 8.94, 7.213], [6.541, 8.221, 13.55], [3.412, 5.456, 12.776], [2.685, 3.723, 8.015], [7.8, 0.941, 7.804], [0.603, 2.857, 11.204], [9.202, 10.196, 5.658], [6.113, 1.436, 11.658], [0.176, 9.542, 5.989], [2.664, 8.912, 14.017], [9.549, 5.746, 5.91], [3.482, 2.486, 11.262], [9.429, 6.642, 11.844], [5.148, 8.707, 6.018], [6.307, 1.23, 8.451], [0.181, 9.492, 7.604], [1.625, 9.092, 11.361], [6.015, 5.086, 12.402], [9.519, 8.11, 9.588], [4.505, 6.394, 10.534], [7.346, 5.237, 9.314], [5.132, 10.328, 6.274], [0.432, 5.556, 13.82], [1.743, 5.409, 6.074], [5.978, 4.854, 8.516], [4.268, 3.857, 10.912], [0.517, 6.892, 7.882], [3.373, 1.788, 9.805], [4.545, 5.248, 11.664], [0.481, 6.482, 6.308], [0.49, 7.967, 5.522], [2.345, 2.781, 5.589], [3.814, 0.568, 5.729], [5.601, 8.659, 10.902], [1.556, 8.578, 9.791], [0.123, 4.39, 11.443], [2.765, 4.144, 6.444], [6.256, 7.944, 6.949], [7.696, 4.21, 10.51], [8.525, 4.575, 13.072], [8.501, 5.274, 8.186], [4.558, 1.679, 12.2], [6.557, 0.323, 5.612], [7.849, 10.387, 6.542], [6.594, 9.006, 12.169], [0.038, 8.98, 11.868], [1.267, 0.123, 5.417], [0.932, 2.654, 9.623], [5.297, 0.058, 7.9], [2.272, 2.344, 8.76], [1.971, 1.234, 7.63], [5.749, 4.013, 7.126], [7.004, 6.656, 6.331], [9.344, 8.101, 11.192], [9.964, 2.198, 23.148], [1.307, 9.551, 17.511], [9.356, 2.001, 19.123], [3.992, 7.188, 16.972], [7.676, 5.618, 17.736], [3.566, 3.946, 23.574], [2.123, 7.445, 22.053], [4.714, 5.694, 23.14], [0.349, 2.976, 16.113], [7.148, 7.447, 19.861], [6.931, 9.276, 17.868], [9.962, 5.697, 23.156], [5.964, 5.696, 21.556], [6.006, 0.444, 23.522], [8.427, 3.714, 18.189], [4.785, 7.178, 18.916], [8.814, 7.448, 23.583], [4.11, 5.444, 15.547], [8.817, 0.454, 23.582], [1.686, 0.454, 19.747], [8.815, 3.945, 23.578], [4.712, 9.192, 23.146], [8.132, 0.478, 18.399], [0.713, 9.19, 21.571], [3.802, 2.339, 18.236], [1.25, 5.742, 19.15], [10.469, 4.162, 18.197], [0.757, 3.948, 23.521], [9.125, 10.186, 14.233], [4.8, 3.964, 20.002], [6.912, 2.196, 18.073], [3.241, 9.194, 21.759], [10.232, 7.08, 18.762], [6.59, 0.337, 15.304], [0.73, 9.028, 19.361], [8.493, 2.198, 21.759], [0.757, 0.447, 23.521], [7.379, 7.447, 22.049], [9.172, 0.576, 16.67], [3.565, 7.445, 23.573], [9.964, 9.196, 23.158], [5.888, 5.458, 19.422], [8.492, 9.199, 21.772], [3.238, 5.695, 21.757], [3.869, 3.402, 16.488], [0.72, 2.196, 21.565], [7.437, 4.112, 19.916], [6.898, 0.391, 19.992], [0.712, 5.7, 21.569], [3.244, 2.194, 21.764], [6.006, 3.952, 23.521], [0.799, 2.339, 19.392], [3.566, 0.443, 23.577], [5.562, 9.072, 19.344], [5.391, 3.139, 15.269], [9.309, 9.441, 19.037], [1.868, 3.947, 19.939], [7.38, 0.448, 22.054], [1.971, 7.516, 19.938], [8.491, 5.698, 21.768], [6.005, 7.442, 23.517], [5.41, 2.134, 19.514], [7.377, 3.948, 22.049], [3.005, 0.401, 17.757], [4.712, 2.195, 23.153], [4.062, 9.16, 17.451], [5.966, 2.202, 21.57], [2.03, 3.947, 15.546], [0.756, 7.447, 23.531], [5.967, 9.191, 21.564], [2.128, 3.945, 22.048], [2.129, 0.444, 22.05], [6.147, 5.189, 15.885], [5.262, 4.68, 17.556], [0.006, 1.861, 14.594], [3.989, 9.784, 14.119], [8.371, 7.57, 18.169], [0.212, 0.417, 13.034], [1.295, 9.682, 14.462], [4.415, 0.259, 19.389], [10.063, 1.818, 11.798], [6.991, 8.824, 15.382], [8.798, 3.275, 16.198], [10.275, 9.578, 15.857], [5.914, 7.208, 16.168], [8.807, 8.19, 16.253], [2.755, 7.611, 15.084], [1.285, 1.85, 17.467], [4.878, 0.989, 14.551], [3.529, 1.324, 15.98], [8.049, 8.937, 11.51], [2.4, 5.684, 14.39], [8.373, 1.354, 15.025]]}, "structure_after_r2SCAN": {"cell_angstrom": [10.5, 10.5, 29.0], "elements": "Si O O O O O O Si O Si O O Si O Si Si O O O O O O O Si O Si Si Si O Si O O Si O Si O O O Si Si O O O O O O Si Si O O O O O O Si Si O O O O O Si Si O O O O Si O Si O Si Hf O O Hf O O Hf Hf Hf O O Hf O O Hf O O O O O O Hf Hf O O Hf O O O O O O O O Hf O O Hf O O Hf Hf O O Hf O O O O O O Hf O Hf O O O Hf O O O Hf Hf Hf Hf O O O O O Hf Hf Sc O O O Zr Sc O O O Sc O Sc O O O O Sc O O Zr Sc", "tags": "111010101010111010011001010101100011111010010110000111001101001101000001211112221112221121212212111211121112221221221211222121111212212121212222111111111111111111111", "positions_angstrom": [[7.193, 4.152, 12.066], [1.888, 0.128, 11.601], [2.212, 5.914, 17.307], [4.388, 4.452, 6.302], [2.432, 8.212, 12.402], [7.135, 4.186, 6.235], [1.986, 2.782, 11.956], [8.097, 5.47, 6.611], [6.925, 2.573, 12.406], [2.338, 1.19, 6.047], [6.3, 1.394, 10.054], [5.652, 2.505, 7.68], [5.582, 7.381, 9.868], [7.052, 6.672, 10.011], [9.786, 5.343, 12.552], [0.326, 8.301, 8.672], [6.346, 0.102, 12.427], [5.387, 7.601, 8.28], [7.51, 8.94, 7.213], [6.486, 8.15, 13.379], [3.211, 5.459, 12.615], [2.685, 3.723, 8.015], [7.8, 0.941, 7.804], [0.521, 2.911, 11.135], [9.202, 10.196, 5.658], [6.049, 1.443, 11.631], [0.176, 9.542, 5.989], [2.622, 8.909, 13.91], [9.549, 5.746, 5.91], [3.394, 2.47, 11.245], [9.318, 6.694, 11.813], [5.148, 8.707, 6.018], [6.307, 1.23, 8.451], [0.181, 9.492, 7.604], [1.628, 9.104, 11.273], [5.87, 5.051, 12.384], [9.498, 8.108, 9.545], [4.472, 6.389, 10.488], [7.338, 5.241, 9.31], [5.132, 10.328, 6.274], [0.22, 5.6, 13.832], [1.743, 5.409, 6.074], [5.978, 4.854, 8.516], [4.18, 3.833, 10.858], [0.517, 6.892, 7.882], [3.342, 1.749, 9.799], [4.419, 5.236, 11.604], [0.481, 6.482, 6.308], [0.49, 7.967, 5.522], [2.345, 2.781, 5.589], [3.814, 0.568, 5.729], [5.562, 8.695, 10.81], [1.575, 8.558, 9.726], [0.022, 4.429, 11.442], [2.765, 4.144, 6.444], [6.256, 7.944, 6.949], [7.628, 4.198, 10.507], [8.381, 4.631, 13.044], [8.501, 5.274, 8.186], [4.491, 1.674, 12.169], [6.557, 0.323, 5.612], [7.849, 10.387, 6.542], [6.566, 9.019, 12.065], [0.041, 8.986, 11.773], [1.267, 0.123, 5.417], [0.927, 2.74, 9.573], [5.297, 0.058, 7.9], [2.272, 2.344, 8.76], [1.971, 1.234, 7.63], [5.749, 4.013, 7.126], [7.004, 6.656, 6.331], [9.303, 8.147, 11.143], [9.718, 2.117, 22.816], [1.117, 9.473, 17.223], [9.121, 1.907, 18.791], [3.803, 7.111, 16.756], [7.473, 5.524, 17.39], [3.32, 3.866, 23.242], [1.877, 7.365, 21.721], [4.468, 5.614, 22.809], [0.166, 2.988, 15.866], [6.929, 7.366, 19.53], [6.7, 9.192, 17.534], [9.716, 5.616, 22.824], [5.718, 5.615, 21.224], [5.76, 0.364, 23.19], [8.19, 3.619, 17.862], [4.54, 7.107, 18.685], [8.568, 7.368, 23.251], [3.952, 5.393, 15.296], [8.571, 0.373, 23.25], [1.452, 0.377, 19.435], [8.569, 3.865, 23.246], [4.466, 9.112, 22.814], [7.899, 0.4, 18.021], [0.467, 9.11, 21.239], [3.574, 2.294, 17.973], [1.019, 5.666, 18.826], [10.232, 4.085, 17.874], [0.511, 3.868, 23.189], [9.109, 10.19, 13.933], [4.573, 3.9, 19.711], [6.681, 2.117, 17.738], [2.995, 9.113, 21.427], [10.011, 6.997, 18.425], [6.515, 0.322, 15.155], [0.487, 8.948, 19.044], [8.247, 2.118, 21.427], [0.511, 0.367, 23.189], [7.133, 7.367, 21.717], [9.06, 0.505, 16.371], [3.319, 7.365, 23.241], [9.718, 9.116, 22.826], [5.66, 5.387, 19.125], [8.246, 9.119, 21.44], [2.992, 5.615, 21.425], [3.685, 3.35, 16.235], [0.474, 2.116, 21.233], [7.199, 4.018, 19.59], [6.689, 0.297, 19.646], [0.466, 5.62, 21.237], [2.998, 2.114, 21.432], [5.76, 3.872, 23.189], [0.557, 2.254, 19.08], [3.32, 0.363, 23.245], [5.337, 9.026, 19.035], [5.232, 3.109, 15.024], [9.076, 9.361, 18.696], [1.616, 3.871, 19.613], [7.134, 0.368, 21.722], [1.736, 7.429, 19.606], [8.245, 5.618, 21.436], [5.759, 7.361, 23.185], [5.199, 2.084, 19.201], [7.131, 3.868, 21.717], [2.797, 0.34, 17.488], [4.466, 2.115, 22.821], [3.888, 9.096, 17.21], [5.72, 2.121, 21.239], [1.882, 3.88, 15.293], [0.51, 7.367, 23.199], [5.72, 9.111, 21.232], [1.882, 3.864, 21.716], [1.883, 0.364, 21.718], [5.978, 5.122, 15.624], [5.043, 4.62, 17.289], [-0.122, 1.916, 14.321], [4.005, 9.687, 14.043], [8.156, 7.487, 17.856], [0.201, 0.466, 12.862], [1.276, 9.737, 14.3], [4.192, 0.212, 19.11], [9.97, 1.827, 11.606], [6.736, 8.774, 15.247], [8.578, 3.18, 15.89], [10.122, 9.491, 15.575], [5.715, 7.125, 15.962], [8.59, 8.145, 15.96], [2.6, 7.596, 14.949], [1.093, 1.797, 17.162], [4.803, 0.973, 14.405], [3.38, 1.282, 15.739], [8.02, 9.024, 11.401], [2.226, 5.671, 14.258], [8.273, 1.316, 14.717]]}, "run_times": ["melt and quench of 2 cells with the learned potential PET-MAD, 64 runs (165 atoms): 1,986 to 4,777 s each on 4 vCPUs (AMD EPYC, Intel Xeon).", "r²SCAN relaxation, 128 runs (165 atoms): 116 to 967 s each on 16 vCPUs (AMD EPYC, Intel Xeon).", "HSE06 single point, 4 runs (165 atoms): 430 to 681 s each on 16 vCPUs (AMD EPYC)."]}